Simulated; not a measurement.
{"formula": "La4Ir6O19", "space_group": "I23", "property": "electric field gradients and quadrupole couplings", "method": {"name": "r²SCAN", "program": "dft", "known_error": "These runs use the DFT code's usual PAW data, as the ground state did."}, "notes": ["The gradients are for atoms at rest. Vzz is the tensor's principal value of largest size. A coupling is the size of eQVzz/h, for the isotope's tabulated quadrupole moment Q (Stone, IAEA, INDC(NDS)-0833, 2021). A site's number counts its element's sites in the structure's order.", "Spin–orbit coupling is left out, which can move the gradients at and beside Ir. In our tests it moved some heavy elements' by next to nothing, and Bi's in Bi₂Se₃ by over half.", "The gradient at Ir depends on how its open d shell is filled, which spin–orbit coupling, left out here, can change. In our tests on four salts of Fe with nearly degenerate d orbitals, the splittings were mostly 1.6 to 3 times too large.", "The remaining notes are on the crystal's structure and ground state.", "The magnetic orders were compared without spin–orbit coupling, which is strong on Ir, and can change which is lowest.", "r²SCAN can choose the wrong magnetic order, or give one to a crystal that really has none."], "caution": "The crystal's structure or ground state is in some doubt; see the notes after the results.", "values": {"sites": {"La": {"Vzz_1e21_V_per_m2": 9.67, "asymmetry": 0.06, "isotope": "139La", "quadrupole_coupling_size_MHz": 48.2, "highest_NQR_line_MHz": 10.3}, "Ir": {"Vzz_1e21_V_per_m2": 27.0, "asymmetry": 0.22, "isotope": "191Ir", "quadrupole_coupling_size_MHz": 533, "highest_NQR_line_MHz": 269}, "O1": {"Vzz_1e21_V_per_m2": 0.045, "asymmetry": 0.08, "isotope": "17O", "quadrupole_coupling_size_MHz": 0.028, "highest_NQR_line_MHz": 0.008}, "O2": {"Vzz_1e21_V_per_m2": -8.93, "asymmetry": 0.08, "isotope": "17O", "quadrupole_coupling_size_MHz": 5.53, "highest_NQR_line_MHz": 1.66}, "O3": {"Vzz_1e21_V_per_m2": 8.71, "asymmetry": 0.64, "isotope": "17O", "quadrupole_coupling_size_MHz": 5.39, "highest_NQR_line_MHz": 1.51}}}, "structure": {"cell": {"a": 9.064}, "sites": [["La", "8c", 0.158, 0.158, 0.158], ["Ir", "12e", 0.1483, 0.5, 0], ["O", "2a", 0, 0, 0], ["O", "12d", 0.3313, 0, 0], ["O", "24f", 0.0214, 0.2849, 0.6651]], "relaxed_in": "r²SCAN", "starting_structure": "a calculated one from the Alexandria database"}, "ground_state": {"method": "r²SCAN", "program": "dft", "energy_above_hull_meV_per_atom": 19, "magnetic_order": "ferrimagnetic"}, "notes_on_the_results": {"notes": ["By Löwdin's projections in the DFT code, Ir's d orbitals hold 6.92 electrons, and dxy + dx²−y² − (dxz + dyz)/2 − dz² is +0.43, with z along the axis of Vzz. These counts move charge from anions to cations, so they compare only between sites with like neighbours, and to about 0.03 electron. A positive imbalance makes Vzz more positive, but uneven p orbitals, which aren't counted, often outweigh it.", "The gradient at Ir is less sure than the known error says.", "The gradients are those of the magnetic state, whose order, uneven filling of the orbitals or slight distortion can give a site a gradient or an asymmetry that the structure's symmetry forbids. Where it makes a site's atoms differ, the largest is given. Vzz runs from +22.2 to +27.0 at Ir, from −8.93 to −8.46 at O2 and from +8.38 to +8.71 at O3. An NQR line leaves out the hyperfine field of that order, which would split it.", "The remaining notes are on the crystal's structure and ground state.", "Against the structure on which the magnetic orders were first compared, the lowest one's relaxation shifts atoms by up to 0.08 Å.", "Without a U, the gap in r²SCAN of a compound with moments on an open d shell can be several times too narrow.", "We don't give the band gap with spin–orbit coupling, which is in doubt."]}, "run_times": {"this_property": ["r²SCAN single point with electric field gradients (29 atoms, 256 k-points, spin-polarised): 2.0 min on 16 vCPUs (Intel Xeon).", "r²SCAN single point (29 atoms, 256 k-points, spin-polarised): 2.7 min on 16 vCPUs (AMD EPYC).", "Together these used 76 vCPU-minutes."]}}